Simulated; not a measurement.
{"material": "amorphous Ti₀.₉Sn₀.₁O₂ on GaN", "family": "amorphous insulators on GaN and silicon carbide", "design": {"channel": "GaN", "host": "Ti", "guest": "Sn", "share": 0.1, "nitrogen": 0}, "what": "one cell of amorphous Ti₀.₉Sn₀.₁O₂", "formula": "Sn4Ti31O70", "method": "Quenched from the melt with the learned potential PET-MAD, which also gave the vibrations, and relaxed with its cell in r²SCAN (our DFT code). The gap with vibrations is from one snapshot, so its difference from the gap at rest is noisy. A gap is at Γ. It passes over one filled level for every 20 anions, and up to as many empty ones that are spread over fewer than ten atoms. The number of empty levels that are passed over is 1 in r²SCAN, 0 in HSE06, and in dielectric-dependent PBE0 0 at rest and 0 in the snapshot. So those four gaps may not all end on the same level. With no empty level passed over in each, and the same filled ones, the gaps would be 3.32, 4.52, 5.00 and 4.56 eV. Our DFT code is version 0.2.0, and VASP is version 6.6.1, in our patched build r10. PET-MAD gives forces in two ways, as the gradient of its energy and by a quicker direct prediction, which needn't agree with it. This cell was quenched with the gradient, and the glasses in the method's own check against measurements with the direct forces. The optical permittivity is from r²SCAN in VASP.", "check_against_measurements": {"summary": "Barriers for holes were compared with 18 photoemission values from three groups, mostly of simple oxides on GaN. A change of insulator within one group's values was 0.63 eV off, against 1.03 eV for predicting no change, but among the metal oxides alone it was hardly better than predicting no change. Barriers for electrons failed the same check (1.6 eV off, no better than no change), and oxynitrides, the interface's own dipole and the other properties are unchecked.", "properties": {"barrier for holes": {"bar": "missed, with an error in a change of 0.63 eV, where 0.5 was allowed and predicting no change gives 1.03", "least_change_taken_as_resolved": "0.65 eV"}}, "failed": {"barrier for electrons": "an error in a change of 1.63 eV, against a bar of 0.50 and 1.60 for predicting no change"}}, "known_limit": "Against 12 measured cases on GaN and SiC, ten of this method's conduction edges were within about 0.8 eV, as often high as low. MgO's was about 3 eV too low, and that of an oxide of Al and Ti 1.5 eV too high. So a change in the barrier for electrons between insulators was no better than predicting none.", "caveats": ["By our own rule, a cell is partly crystallised if its cations' strongest Bragg peak is over half a perfect crystal's. Glassy ones have 0.15 to 0.4 of it, and some lie between.", "The hybrid's gaps of these glasses can miss those of real films by about 2 eV either way. Silica's is 9.9 eV against a measured 8.9 (Afanas'ev and Stesmans, 2000), and MgO's barriers on GaN are 2.3 eV for holes and 0.1 for electrons, against a measured 1.2 and 2.8 (Supardan and colleagues, 2019)."], "quench_ps": 14.1, "partly_crystallised": false, "density_g_cm3": 3.625, "optical_permittivity_zz": 4.545, "gap_ev": {"r2scan": 3.384, "hse06": 4.522, "dielectric_dependent_pbe0": 5.0, "dielectric_dependent_pbe0_with_vibrations": 4.561}, "cations": {"Sn": {"anions_around": 5.5, "median_bond_angstrom": 2.065}, "Ti": {"anions_around": 5.258, "median_bond_angstrom": 1.916}}, "largest_force_left_ev_angstrom": 0.026, "structure_from_learned_potential": {"lattice_angstrom": [[11.233, 0.0, 0.0], [0.0, 11.233, 0.0], [0.0, 0.0, 11.233]], "sites_fractional": [["O", 0.2966, 0.8236, 0.8958], ["Sn", 0.8274, 0.5963, 0.3436], ["Ti", 0.4289, 0.2601, 0.7949], ["O", 0.2754, 0.3425, 0.0105], ["Ti", 0.3984, 0.7116, 0.373], ["Ti", 0.208, 0.4606, 0.1253], ["O", 0.357, 0.8918, 0.3255], ["O", 0.174, 0.0475, 0.3869], ["O", 0.8967, 0.431, 0.296], ["O", 0.2736, 0.8081, 0.5337], ["O", 0.4017, 0.943, 0.6856], ["O", 0.8511, 0.2227, 0.795], ["O", 0.7202, 0.7398, 0.1296], ["Ti", 0.4885, 0.2674, 0.3179], ["O", 0.0589, 0.6672, 0.8749], ["Ti", 0.0507, 0.3831, 0.3361], ["Sn", 0.7228, 0.0731, 0.2931], ["Ti", 0.1318, 0.4894, 0.625], ["Sn", 0.98, 0.0565, 0.4165], ["Ti", 0.1986, 0.1608, 0.262], ["O", 0.8162, 0.5434, 0.5109], ["O", 0.1348, 0.8995, 0.7173], ["O", 0.0366, 0.8968, 0.4899], ["O", 0.1424, 0.0739, 0.1445], ["O", 0.8471, 0.9806, 0.7391], ["Ti", 0.5967, 0.6356, 0.1385], ["Ti", 0.5482, 0.9917, 0.7176], ["O", 0.8796, 0.5118, 0.7653], ["O", 0.1743, 0.3228, 0.2237], ["Ti", 0.7675, 0.8353, 0.7723], ["O", 0.5753, 0.5121, 0.0331], ["O", 0.092, 0.4067, 0.4898], ["O", 0.3723, 0.1429, 0.2487], ["O", 0.7856, 0.0086, 0.4528], ["O", 0.5668, 0.3707, 0.4431], ["Ti", 0.8722, 0.196, 0.9593], ["O", 0.5802, 0.3317, 0.2059], ["Ti", 0.419, 0.4276, 0.5077], ["Ti", 0.7506, 0.3615, 0.2019], ["O", 0.8992, 0.0099, 0.2573], ["O", 0.4863, 0.6969, 0.2437], ["O", 0.7087, 0.1285, 0.9493], ["O", 0.6044, 0.8968, 0.842], ["Ti", 0.6196, 0.2419, 0.5415], ["Ti", 0.9828, 0.53, 0.8926], ["O", 0.5991, 0.0957, 0.1623], ["O", 0.9174, 0.0538, 0.0276], ["O", 0.2431, 0.6602, 0.7356], ["O", 0.7743, 0.7558, 0.4137], ["Ti", 0.3851, 0.5604, 0.7481], ["O", 0.4924, 0.1048, 0.832], ["O", 0.0975, 0.4263, 0.7726], ["O", 0.002, 0.8221, 0.0694], ["O", 0.4949, 0.2724, 0.975], ["O", 0.3012, 0.4655, 0.6307], ["Ti", 0.9923, 0.9203, 0.6499], ["O", 0.5766, 0.1501, 0.4031], ["Ti", 0.8217, 0.1413, 0.6665], ["Ti", 0.0077, 0.9733, 0.1309], ["O", 0.6969, 0.5323, 0.242], ["O", 0.8773, 0.574, 0.0104], ["O", 0.0358, 0.6107, 0.6009], ["Ti", 0.5631, 0.1245, 0.9909], ["O", 0.7752, 0.2633, 0.5618], ["O", 0.3903, 0.5605, 0.4228], ["O", 0.9012, 0.7831, 0.6715], ["O", 0.1125, 0.5253, 0.2563], ["O", 0.097, 0.8676, 0.2614], ["O", 0.5318, 0.7533, 0.4781], ["O", 0.5118, 0.5447, 0.6267], ["Ti", 0.1576, 0.3207, 0.896], ["Ti", 0.4373, 0.4345, 0.0037], ["Ti", 0.8641, 0.7248, 0.057], ["O", 0.0361, 0.2309, 0.9369], ["O", 0.7135, 0.6777, 0.7087], ["O", 0.783, 0.2356, 0.2924], ["O", 0.2734, 0.2442, 0.7957], ["O", 0.4835, 0.2816, 0.6378], ["O", 0.4581, 0.7237, 0.7504], ["O", 0.6473, 0.1083, 0.6494], ["O", 0.8175, 0.3139, 0.0626], ["O", 0.61, 0.9261, 0.3118], ["O", 0.0354, 0.2123, 0.3429], ["Ti", 0.5701, 0.6954, 0.6342], ["Ti", 0.1964, 0.8774, 0.3936], ["Sn", 0.4615, 0.9851, 0.2201], ["Ti", 0.8728, 0.6123, 0.643], ["O", 0.3337, 0.5678, 0.9176], ["O", 0.091, 0.4542, 0.997], ["O", 0.4506, 0.4243, 0.8247], ["O", 0.9707, 0.0924, 0.5926], ["O", 0.9363, 0.6802, 0.2316], ["O", 0.4577, 0.9697, 0.0404], ["Ti", 0.1045, 0.6995, 0.2177], ["Ti", 0.6768, 0.8653, 0.4551], ["O", 0.355, 0.3242, 0.4005], ["O", 0.191, 0.6565, 0.0856], ["Ti", 0.4638, 0.8418, 0.9276], ["O", 0.8168, 0.7942, 0.9128], ["Ti", 0.2794, 0.8252, 0.6913], ["Ti", 0.2168, 0.6834, 0.9199], ["O", 0.6464, 0.8746, 0.6226], ["O", 0.2232, 0.7121, 0.3369], ["O", 0.365, 0.4888, 0.1441], ["O", 0.5094, 0.7306, 0.0147]]}, "structure_after_r2scan": {"lattice_angstrom": [[10.922, 0.075, 0.116], [0.075, 11.489, 0.051], [0.116, 0.051, 11.24]], "sites_fractional": [["O", 0.2934, 0.8241, 0.9], ["Sn", 0.8209, 0.5947, 0.3436], ["Ti", 0.4335, 0.265, 0.7944], ["O", 0.2805, 0.3455, 0.01], ["Ti", 0.3987, 0.7124, 0.3764], ["Ti", 0.208, 0.459, 0.1265], ["O", 0.3568, 0.8915, 0.3246], ["O", 0.1694, 0.0423, 0.381], ["O", 0.8926, 0.4303, 0.2986], ["O", 0.2807, 0.8048, 0.5319], ["O", 0.3987, 0.9478, 0.6826], ["O", 0.8614, 0.2206, 0.7956], ["O", 0.7198, 0.7404, 0.1337], ["Ti", 0.4851, 0.2709, 0.3204], ["O", 0.0496, 0.6639, 0.8834], ["Ti", 0.0498, 0.3787, 0.3366], ["Sn", 0.7229, 0.0767, 0.2914], ["Ti", 0.125, 0.4718, 0.6239], ["Sn", 0.9778, 0.0559, 0.4168], ["Ti", 0.1917, 0.1576, 0.2571], ["O", 0.8062, 0.5511, 0.5133], ["O", 0.1367, 0.8997, 0.7204], ["O", 0.0354, 0.8951, 0.4889], ["O", 0.1462, 0.0684, 0.1404], ["O", 0.8474, 0.9789, 0.7391], ["Ti", 0.5949, 0.6361, 0.1346], ["Ti", 0.5471, 0.9945, 0.7161], ["O", 0.875, 0.5171, 0.7647], ["O", 0.172, 0.3194, 0.2208], ["Ti", 0.7665, 0.8348, 0.7719], ["O", 0.5811, 0.5156, 0.0273], ["O", 0.0865, 0.3895, 0.4925], ["O", 0.3701, 0.1456, 0.255], ["O", 0.7875, 0.0132, 0.4517], ["O", 0.5742, 0.3698, 0.4402], ["Ti", 0.8744, 0.1931, 0.9602], ["O", 0.5752, 0.3342, 0.2029], ["Ti", 0.4264, 0.432, 0.5091], ["Ti", 0.7484, 0.3617, 0.2015], ["O", 0.9008, 0.0117, 0.2545], ["O", 0.4832, 0.6976, 0.2418], ["O", 0.7107, 0.1224, 0.9436], ["O", 0.6001, 0.899, 0.8403], ["Ti", 0.6253, 0.2413, 0.5386], ["Ti", 0.9754, 0.5282, 0.8971], ["O", 0.5991, 0.0974, 0.1598], ["O", 0.9198, 0.0504, 0.0235], ["O", 0.2395, 0.666, 0.7426], ["O", 0.7828, 0.7588, 0.4114], ["Ti", 0.3812, 0.5644, 0.7482], ["O", 0.4881, 0.1062, 0.8322], ["O", 0.0913, 0.4221, 0.778], ["O", 0.9998, 0.823, 0.0665], ["O", 0.5049, 0.2753, 0.9684], ["O", 0.2976, 0.4712, 0.6311], ["Ti", 0.994, 0.9194, 0.6504], ["O", 0.5748, 0.1525, 0.4038], ["Ti", 0.8273, 0.1401, 0.6697], ["Ti", 0.0091, 0.9694, 0.1267], ["O", 0.6908, 0.5329, 0.2416], ["O", 0.8655, 0.5717, 0.0142], ["O", 0.0405, 0.6002, 0.5969], ["Ti", 0.5618, 0.1255, 0.9881], ["O", 0.7844, 0.2593, 0.562], ["O", 0.4012, 0.5636, 0.4256], ["O", 0.9065, 0.782, 0.672], ["O", 0.1175, 0.5201, 0.2649], ["O", 0.0999, 0.8598, 0.2574], ["O", 0.5392, 0.7552, 0.4745], ["O", 0.5149, 0.5467, 0.6286], ["Ti", 0.1582, 0.3224, 0.9002], ["Ti", 0.4446, 0.4347, 0.9999], ["Ti", 0.8648, 0.7231, 0.0543], ["O", 0.0417, 0.2279, 0.9472], ["O", 0.7117, 0.6834, 0.7122], ["O", 0.7806, 0.237, 0.2917], ["O", 0.2746, 0.2501, 0.7933], ["O", 0.4879, 0.2882, 0.6361], ["O", 0.4525, 0.7272, 0.7409], ["O", 0.6491, 0.1103, 0.6492], ["O", 0.8144, 0.3101, 0.0614], ["O", 0.6117, 0.9318, 0.3128], ["O", 0.0313, 0.209, 0.3404], ["Ti", 0.5713, 0.6954, 0.6291], ["Ti", 0.192, 0.8743, 0.3925], ["Sn", 0.4601, 0.9909, 0.2234], ["Ti", 0.8735, 0.6155, 0.643], ["O", 0.3349, 0.5716, 0.9178], ["O", 0.087, 0.4531, 0.0004], ["O", 0.4502, 0.4264, 0.8229], ["O", 0.9772, 0.0891, 0.5929], ["O", 0.9369, 0.6732, 0.2307], ["O", 0.4534, 0.973, 0.045], ["Ti", 0.1066, 0.6934, 0.224], ["Ti", 0.6807, 0.8668, 0.4533], ["O", 0.3538, 0.3344, 0.4044], ["O", 0.1883, 0.651, 0.0883], ["Ti", 0.4598, 0.8491, 0.9345], ["O", 0.813, 0.7921, 0.9123], ["Ti", 0.2841, 0.8235, 0.6891], ["Ti", 0.2137, 0.685, 0.9216], ["O", 0.6479, 0.8778, 0.6203], ["O", 0.2235, 0.7089, 0.3443], ["O", 0.3677, 0.4892, 0.1419], ["O", 0.5093, 0.7341, 0.0133]]}, "run_times": ["r²SCAN and HSE06 on the channel's crystal in our DFT code (4 atoms): 11 s on 16 vCPUs (Intel Xeon).", "melt and quench of the insulator on the channel with PET-MAD, 10 runs (288 atoms): 1,511 to 2,549 s each on 16 vCPUs (AMD EPYC).", "r²SCAN relaxation of the stack in our DFT code, 10 runs (378 atoms): 548 to 1,184 s each on 16 vCPUs (Intel Xeon).", "melt, quench and vibrations of the glass with PET-MAD, on its energy's gradient, 6 runs (105 atoms): 10,091 to 10,560 s each on 4 vCPUs (AMD EPYC).", "r²SCAN relaxation of the glass in our DFT code, 6 runs (105 atoms): 224 to 748 s each on 16 vCPUs (AMD EPYC, Intel Xeon).", "levels of the glass in our DFT code, once with HSE06 and twice with dielectric-dependent PBE0, 6 runs (105 atoms): 356 to 1,175 s each on 16 vCPUs (AMD EPYC, Intel Xeon)."]}